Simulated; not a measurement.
{"formula": "La2N2Se", "space_group": "C2/c", "property": "phonon spectrum", "method": {"name": "harmonic phonons by finite displacements in r²SCAN", "program": "The DFT code for the forces and phonopy 4.13 for the interpolation, with our own scripts for the force constants and sums", "known_error": "In our tests of r²SCAN on insulators without moments, the highest optical frequency at Γ, without any longitudinal shift, was typically 1.3% from the measured one (91 crystals) and the entropy at 298 K 1.2% (62), with nine in ten within about 6 and 4%, but one soft polar mode was 30% too low."}, "notes": ["The force constants are from frozen waves at 6 distinct wavevectors, on a superlattice that is at least 8 Å across.", "The LO–TO splitting is from Born charges and ε∞ found by perturbation theory with r²SCAN.", "On a superlattice under 10 Å across the displacements may be off by 5% or more, since it has few of the long waves on which they rest.", "The sums over the modes are given whether or not the crystal survives to each temperature, and leave out anharmonicity and thermal expansion.", "An instability between the calculated wavevectors could be missed, as could a weak one to a uniform strain.", "The Debye temperature is that of a Debye spectrum with the same mean frequency, and can lie far from the usual one, which rests on the sound waves.", "The dispersion's lines are in the reciprocal axes of the conventional cell, and run from Γ up to the wave that doubles the primitive cell. A point with * is interpolated, which is least sure for the lowest branches, and can make a real mode imaginary. At ζ = 0 the longitudinal modes have their shift for that direction. On a superlattice under 10 Å across, a low mode with * can be off by half or more, as one was in our test of HfVGe.", "Wavevectors q are in the reciprocal axes of the conventional cell."], "structure": {"cell": {"a": 14.236, "b": 4.257, "c": 6.76, "beta": 100.94}, "sites": [["La", "8f", 0.1474, 0.2162, 0.148], ["N", "8f", 0.2226, 0.3677, 0.5305], ["Se", "4e", 0, 0.7237, 0.25]], "relaxed_in": "r²SCAN", "starting_structure": "a calculated one from the Alexandria database"}, "values": {"has_imaginary_modes": false, "highest_frequency_cm-1": 1047, "optical_frequencies_at_gamma_cm-1": [80, 82, 103, 112, 112, 120, 128, 129, 132, 140, 147, 155, 158, 179, 180, 184, 193, 310, 327, 340, 353, 390, 408, 450, 463, 1037, 1044], "frequencies_at_zone_boundary_cm-1": {"q = (1, 0, 0)": [55, 60, 67, 76, 97, 100, 101, 106, 106, 123, 128, 131, 136, 136, 144, 163, 183, 187, 189, 222, 320, 328, 340, 352, 389, 408, 457, 491, 1037, 1044], "q = (0, 0, 1/2)": [57, 57, 69, 69, 99, 99, 111, 111, 120, 120, 125, 125, 143, 143, 159, 159, 169, 169, 198, 198, 340, 340, 382, 382, 397, 397, 464, 464, 1039, 1039], "q = (1/2, 1/2, 1/2)": [66, 77, 78, 85, 97, 110, 116, 121, 122, 128, 132, 139, 144, 150, 151, 163, 180, 185, 252, 256, 281, 286, 322, 325, 423, 424, 473, 478, 1045, 1046], "q = (1, 0, 1/2)": [75, 75, 76, 76, 87, 87, 96, 96, 118, 118, 129, 129, 144, 144, 159, 159, 164, 164, 208, 208, 337, 337, 369, 369, 397, 397, 466, 466, 1039, 1039], "q = (1/2, 1/2, 0)": [75, 78, 85, 88, 100, 104, 118, 123, 128, 131, 134, 135, 149, 151, 160, 162, 169, 173, 244, 245, 287, 289, 330, 334, 420, 421, 474, 476, 1046, 1047]}, "dispersion_cm-1": {"(ζ, 0, 0)": {"ζ = 0": [0, 0, 0, 80, 82, 112, 112, 113, 120, 128, 129, 132, 140, 147, 158, 179, 180, 181, 193, 202, 318, 327, 340, 353, 390, 408, 463, 491, 1037, 1044], "ζ = 1/2*": [34, 35, 58, 80, 80, 104, 105, 112, 112, 128, 132, 133, 135, 139, 161, 166, 182, 183, 187, 216, 319, 328, 340, 352, 390, 408, 460, 491, 1037, 1044], "ζ = 1": [55, 60, 67, 76, 97, 100, 101, 106, 106, 123, 128, 131, 136, 136, 144, 163, 183, 187, 189, 222, 320, 328, 340, 352, 389, 408, 457, 491, 1037, 1044]}, "(0, ζ, 0)": {"ζ = 0": [0, 0, 0, 80, 82, 103, 112, 120, 123, 129, 129, 132, 140, 147, 155, 158, 180, 184, 193, 248, 310, 327, 340, 368, 390, 408, 450, 524, 1037, 1044], "ζ = 1/2*": [73, 80, 81, 92, 98, 108, 112, 124, 130, 130, 131, 140, 143, 153, 157, 164, 171, 172, 242, 247, 286, 290, 331, 332, 421, 421, 472, 478, 1046, 1047], "ζ = 1": [55, 60, 67, 76, 97, 100, 101, 106, 106, 123, 128, 131, 136, 136, 144, 163, 183, 187, 189, 222, 320, 328, 340, 352, 389, 408, 457, 491, 1037, 1044]}, "(0, 0, ζ)": {"ζ = 0": [0, 0, 0, 80, 82, 109, 112, 112, 120, 128, 132, 136, 140, 147, 155, 158, 179, 180, 193, 205, 327, 340, 353, 390, 408, 410, 462, 463, 1037, 1044], "ζ = 1/4*": [33, 34, 61, 78, 81, 102, 107, 116, 120, 128, 129, 136, 139, 140, 156, 160, 175, 182, 187, 205, 333, 341, 362, 391, 402, 404, 463, 463, 1037, 1042], "ζ = 1/2": [57, 57, 69, 69, 99, 99, 111, 111, 120, 120, 125, 125, 143, 143, 159, 159, 169, 169, 198, 198, 340, 340, 382, 382, 397, 397, 464, 464, 1039, 1039]}}, "density_of_states": {"bin_width_cm-1": 100, "percent_of_modes": [17, 43, 8, 12, 12, 0, 0, 0, 0, 0, 7]}, "mean_frequency_cm-1": 260, "mean_frequency_by_element_cm-1": {"La": 123, "N": 459, "Se": 135}, "debye_temperature_of_the_mean_frequency_K": 498, "widest_gap_cm-1": 513, "branch_groups": [{"branches": 20, "range_cm-1": [0, 260], "kinetic_energy_percent": {"La": 59, "Se": 30, "N": 12}}, {"branches": 6, "range_cm-1": [279, 424], "kinetic_energy_percent": {"N": 97}}, {"branches": 2, "range_cm-1": [448, 524], "kinetic_energy_percent": {"N": 95}}, {"branches": 2, "range_cm-1": [1037, 1047], "kinetic_energy_percent": {"N": 100}}], "zero_point_energy_meV_per_atom": 48.3, "vibrational_free_energy_meV_per_atom": {"50 K": 48, "100 K": 45, "200 K": 28, "298 K": 2, "600 K": -116, "1000 K": -331}, "vibrational_entropy_J_per_K_mol_atoms": {"50 K": 3.0, "100 K": 9.9, "200 K": 21.2, "298 K": 29.2, "600 K": 45.1, "1000 K": 57.4}, "isochoric_heat_capacity_J_per_K_mol_atoms": {"50 K": 6.5, "100 K": 13.3, "200 K": 19.0, "298 K": 21.3, "600 K": 23.7, "1000 K": 24.4}, "isochoric_specific_heat_at_298_K_J_per_g_K": 0.277, "mean_on_site_force_constant_N_per_m": {"La": 154, "N": 237, "Se": 90}, "rms_displacement_along_one_axis_at_298_K_Å": {"La": 0.078, "N": 0.088, "Se": 0.083}, "rms_displacement_along_one_axis_at_0_K_Å": {"La": 0.034, "N": 0.06, "Se": 0.041}, "rms_displacement_by_axis_at_298_K_Å": {"La": {"a": 0.078, "b": 0.08, "c": 0.076}, "N": {"a": 0.092, "b": 0.088, "c": 0.086}, "Se": {"a": 0.079, "b": 0.087, "c": 0.084}}}, "ground_state": {"method": "r²SCAN", "program": "dft", "energy_above_hull_meV_per_atom": 0, "magnetic_order": "none"}, "notes_on_the_results": {"notes": ["The optical frequencies at Γ are without the shift of the longitudinal modes, which takes none above the highest.", "The zone's boundary is listed only where a wave doubles the cell. The softest mode there has 93% of its kinetic energy on La, and moves the atoms mostly along b. La moves furthest.", "The remaining notes are on the crystal's structure and ground state.", "At its size, the gap in r²SCAN is typically 20 to 40% too narrow, by our tests, and can be under half the real one."]}, "run_times": {"this_property": ["r²SCAN single point (10 atoms, 288 k-points): 33 s on 4 vCPUs (AMD EPYC).", "r²SCAN single point, 70 runs: from 17 s (10 atoms, 288 k-points) to 65 s (20 atoms, 144 k-points) on 16 vCPUs, summing to 45 min.", "r²SCAN DFPT permittivity and Born charges with their ground state (10 atoms, 135 k-points, further k-points of its own for the field's response): 48 s on 16 vCPUs (AMD EPYC).", "phonopy, phonon spectrum and thermal properties from given force constants (10 atoms): 3 s on 4 vCPUs (AMD EPYC).", "phonopy, phonon density of states from given force constants (10 atoms): 2 s on 4 vCPUs (AMD EPYC).", "phonopy, phonon dispersion from given force constants (10 atoms): 2 s on 4 vCPUs (AMD EPYC).", "Together these used 12 vCPU-hours."]}}